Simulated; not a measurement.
{"formula": "KAlBr6", "space_group": "P1", "property": "orbital make-up of the electronic states", "method": {"name": "r²SCAN+rVV10, with Löwdin's projections of the states", "program": "our DFT code", "known_error": "In our tests on 61 crystals, our DFT code and VASP agreed within 0.05 eV on a centre and 1 point on a share nine times in ten, but another choice of orbitals often changes a share by 10 to 60% of itself, and typically moves a centre by 0.1 eV, or by 0.3 for an early metal's d and 0.7 for a metal's p."}, "notes": ["Our DFT code projects the states on free atoms' orbitals, made orthogonal by Löwdin's method, and our own script averages over energy, so counts and shares are approximate.", "A shell's centre is the mean energy of the middle 80% of its filled states, over all its element's atoms, and its marks are the means around their 10% and 90% points. Its count includes its share of the bonds, so a formally empty shell has one too.", "Energies are from the valence-band top, and states are counted down to −17 eV. A shell may have gaps between its marks, so its centre is a mean and needn't be a level. Weight in a distant band can pull a mark far out, and the centre too.", "The shares of the highest filled and the lowest empty state are means over any states that are degenerate with them. Those within 0.3 eV can differ, since a flatter band nearby can outweigh that state.", "The rest of the states lies in shells that aren't named, such as most elements' outer s, or in no orbital, as between the atoms. Most metals' empty p shells aren't projected on, so their neighbours' counts and shares take in part of that weight.", "These states are calculated without spin–orbit coupling, which would split Br 4p.", "The remaining notes are on the crystal's structure and ground state.", "The gap of a halide in r²SCAN+rVV10 is typically 25 to 35% too narrow, by our tests."], "caution": "The crystal's structure or ground state is in some doubt; see the notes after the results.", "structure": {"cell": {"a": 5.712, "b": 6.864, "c": 7.698, "alpha": 82.97, "beta": 105.21, "gamma": 112.84}, "sites": [["K", "1a", 0, 0, 0], ["Al", "1a", 0.1418, 0.9345, 0.5339], ["Br", "1a", 0.2703, 0.7763, 0.3514], ["Br", "1a", 0.2184, 0.5408, 0.9131], ["Br", "1a", 0.4754, 0.1104, 0.7721], ["Br", "1a", 0.5795, 0.4945, 0.1288], ["Br", "1a", 0.9658, 1.1703, 0.3745], ["Br", "1a", 0.8246, 0.6666, 0.6621]], "relaxed_in": "r²SCAN+rVV10", "starting_structure": "a calculated one from the Open Quantum Materials Database"}, "values": {"filled_shells": {"K 3p": {"electrons_per_atom": 6.0, "centre_eV": -12.1, "lower_mark_eV": -12.1, "upper_mark_eV": -12.1}, "Al 3p": {"electrons_per_atom": 1.6, "centre_eV": null, "lower_mark_eV": null, "upper_mark_eV": -1.9}, "Br 4p": {"electrons_per_atom": 5.3, "centre_eV": -1.52, "lower_mark_eV": -3.8, "upper_mark_eV": -0.2}}, "shares_within_0.3_eV_of_the_valence_band_top_percent": {"Br 4p": 99, "the rest": 1}, "shares_within_0.3_eV_of_the_conduction_band_bottom_percent": {"Br 4p": 94, "Al 3p": 1, "the rest": 5}, "shares_of_the_highest_filled_state_percent": {"Br 4p": 99, "the rest": 1}, "shares_of_the_lowest_empty_state_percent": {"Br 4p": 93, "Al 3p": 1, "the rest": 7}}, "ground_state": {"method": "r²SCAN+rVV10", "program": "our DFT code", "energy_above_hull_meV_per_atom": 31, "magnetic_order": "none"}, "notes_on_the_results": {"notes": ["Part of Al 3p lies far down, among the s bands, which pull its lower mark down to −13.9 eV, and can pull its centre too, which comes out at −6.45 eV, so neither is given as a value.", "The highest energy at which K 3p holds most of the states is −12.04 eV, and the next band begins 7.30 eV above that.", "The remaining notes are on the crystal's structure and ground state.", "The crystal's relaxation moved far from the starting structure."]}, "run_times": {"this_property": ["Our DFT code, r²SCAN+rVV10 single point with density of states (8 atoms, 80 k-points, 792-point k-mesh for the density of states): 75 s on 16 vCPUs (Intel Xeon)."]}}